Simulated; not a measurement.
{"formula": "La5Al5Sn", "space_group": "P-6m2", "property": "Bader charges", "method": {"name": "r²SCAN, with Bader's analysis of the density", "program": "our DFT code", "known_error": "In our tests on over 100 crystals, our DFT code's and VASP's mean charges of an element differed by 0.01 e in the median, and by about 0.3 e at most, in perchlorates, where our DFT code's match a calculation with all the electrons."}, "notes": ["Sites are numbered by element in the order of the structure's list, and are given only where an element's atoms differ by 0.05 e or more.", "A Bader charge is not an oxidation state: in a salt it's usually smaller, and in an alloy it also counts how the atoms share the space.", "Our own script averages the atoms' charges, and gives any maximum of the density on a bond between two like atoms of a non-metal or metalloid to those atoms.", "Electrons between the atoms, as in an electride, count as an atom's unless the density has a maximum there.", "The values leave out spin–orbit coupling."], "values": {"mean_charges_e": {"La": 1.07, "Al": -0.71, "Sn": -1.81}, "charges_of_unlike_sites_e": {"Al1": -0.93, "Al2": -0.56}, "mean_basin_volumes_Å3": {"La": 26.2, "Al": 23.2, "Sn": 44.4}}, "structure": {"cell": {"a": 5.659, "c": 10.504}, "sites": [["La", "1a", 0, 0, 0], ["La", "2h", "1/3", "2/3", 0.3218], ["La", "2i", "2/3", "1/3", 0.2075], ["Al", "2g", 0, 0, 0.2956], ["Al", "3k", 0.8276, 0.1724, 0.5], ["Sn", "1c", "1/3", "2/3", 0]], "relaxed_in": "r²SCAN", "starting_structure": "a calculated one from the Alexandria database"}, "ground_state": {"method": "r²SCAN", "program": "our DFT code", "energy_above_hull_meV_per_atom": 11, "magnetic_order": "none"}, "run_times": {"this_property": ["Our DFT code, r²SCAN single point with Bader charges (11 atoms, 405 k-points): 50 s on 4 vCPUs (AMD EPYC)."]}}